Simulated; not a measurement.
{"formula": "CaWO4", "space_group": "I4_1/a", "property": "an insulator's quasiparticle gap, as photoemission measures it", "method": {"name": "G₀W₀, starting from the crystal as relaxed in r²SCAN", "program": "dft", "settings": {"start": "r²SCAN"}, "as_run": ["G₀W₀ from r²SCAN, by the DFT code, on the structure that r²SCAN relaxed in the DFT code, with the screening's full dependence on frequency and without spin–orbit coupling or phonons."], "by_quantity": ["band gap, least direct gap: G₀W₀ from r²SCAN"], "in_general": "One step of many-body perturbation theory corrects a starting functional's band edges for screened exchange and correlation. Excitons, phonons and spin–orbit coupling, which usually lower absorption edges, are left out. Started from r²SCAN it averaged 0.1 eV above 24 simple solids' measured gaps, and started from HSE06 0.3, scattering by 0.2. From r²SCAN, shallow filled d levels left gaps too narrow, by 1.4 eV in CuCl and 0.5 in ZnO, probably partly because our basis is incomplete. The DFT code calculates the quasiparticle levels. Our own scripts extrapolate them in plane waves and k-points, interpolate the corrections onto the crystal's denser bands, and for heavy atoms may estimate spin–orbit coupling from its effect in r²SCAN."}, "notes": ["G₀W₀ from r²SCAN, by the DFT code, on the structure that r²SCAN relaxed in the DFT code, with the screening's full dependence on frequency and without spin–orbit coupling or phonons."], "caution": "Some of these results are doubtful; see the notes after them.", "structure": {"origin_choice": 2, "cell": {"a": 5.241, "c": 11.345}, "sites": [["Ca", "4a", 0, 0.25, 0.125], ["W", "4b", 0, 0.25, 0.625], ["O", "16f", 0.1539, 0.0086, 0.7109]], "relaxed_in": "r²SCAN", "starting_structure": "a measured one from the Crystallography Open Database"}, "values": {"band_gap_by_G₀W₀_from_r²SCAN_in_eV": 6.56, "least_direct_gap_by_G₀W₀_from_r²SCAN_in_eV": 6.56, "excess_of_the_least_direct_gap_over_the_band_gap_by_G₀W₀_from_r²SCAN_in_eV": 0}, "notes_on_the_results": {"notes": ["Band gap by G₀W₀: 6.56 eV, direct, at Γ. Other k-points, in another valley or along a flat band, lie so near an edge in energy that whether the gap is direct is too close to tell. Taken at face value, the valence band is 0.02 eV lower at a point near k = (0, 0, 0.5) than at Γ, and the conduction band is 0.05 eV higher at a point near k = (0, 0, 0.5) than at Γ. Here k is in the reciprocal axes of the conventional cell.", "In r²SCAN, G₀W₀'s two edge states lie 4.60 eV apart. With bare exact exchange in place of r²SCAN's exchange and correlation they would lie 14.8 eV apart, so screening takes back 8.3 eV. The quasiparticles' weights Z are 0.77 at the top and 0.81 at the bottom.", "Convergence: 32 k-points, with the screening and the empty bands cut off at 100 eV, give an unconverged 6.42 eV. Extrapolating the mesh, from 16 and 32 points, changes that by 0.00 eV. Extrapolating the basis, by runs with harder PAW files and cutoffs of up to 260 eV on a coarser mesh, and by a remainder that is fitted to higher cutoffs in small cells, changes it by +0.15 eV. The numerical error is about ±0.07 eV, mostly from the basis.", "Spin–orbit coupling narrows r²SCAN's gap by 0.04 eV, and with its effect on each edge G₀W₀ would give about 6.52 eV."], "on_the_method": {"caveats": ["The numerical error is about ±0.07 eV, mostly from the basis."], "uncertainty_of_the_calculation": {"band gap": "0.07 eV"}}}, "run_times": {"this_calculation": ["G₀W₀@r²SCAN quasiparticle energies with their ground state, 4 runs (12 atoms): from 68 s (16 k-points, 402 bands, 100 eV screening cutoff) to 3.5 min (16 k-points, 443 bands, 105 eV screening cutoff) on 4 vCPUs (Intel Xeon), summing to 10 min.", "G₀W₀@r²SCAN quasiparticle energies with their ground state, 2 runs (12 atoms, 16 k-points): 8.5 min (812 bands, 165 eV screening cutoff) and 14 min (1,545 bands, 260 eV screening cutoff) on 16 vCPUs (Intel Xeon).", "r²SCAN single point with band energies (12 atoms, 75 k-points, bands at 5 k-points): 11 s on 4 vCPUs (Intel Xeon).", "r²SCAN+SOC single point with band energies (12 atoms, 75 k-points, with a search for the band edges over many further k-points): 33 s on 16 vCPUs (Intel Xeon).", "Together these used 6.7 vCPU-hours."]}}